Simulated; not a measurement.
{"formula": "ZrPt2", "space_group": "Pnma", "property": "orbital make-up of the electronic states", "method": {"name": "r²SCAN, with Löwdin's projections of the states", "program": "our DFT code", "known_error": "In our tests on 61 crystals, our DFT code and VASP agreed within 0.05 eV on a centre and 1 point on a share nine times in ten, but another choice of orbitals often changes a share by 10 to 60% of itself, and typically moves a centre by 0.1 eV, or by 0.3 for an early metal's d and 0.7 for a metal's p."}, "notes": ["Our DFT code projects the states on free atoms' orbitals, made orthogonal by Löwdin's method, and our own script averages over energy, so counts and shares are approximate.", "A shell's centre is the mean energy of the middle 80% of its filled states, over all its element's atoms, and its marks are the means around their 10% and 90% points. Its count includes its share of the bonds, so a formally empty shell has one too.", "Energies are from the Fermi level, and states are counted down to −12 eV, or −17 for Zr 4d. A shell may have gaps between its marks, so its centre is a mean and needn't be a level. Weight in a distant band can pull a mark far out, and the centre too.", "Densities of states are of both spins, and are converged to about 5%, except beside narrow peaks and in dips. Those at the Fermi level are averaged over about 0.1 eV, so beside a steep edge they take in its tail.", "The rest of the states lies in shells that aren't named, such as most elements' outer s, or in no orbital, as between the atoms. Most metals' empty p shells aren't projected on, so their neighbours' counts and shares take in part of that weight.", "These states are calculated without spin–orbit coupling, which would split Pt 5d."], "structure": {"cell": {"a": 5.725, "b": 4.141, "c": 8.674}, "sites": [["Zr", "4c", 0.1587, 0.25, 0.1058], ["Pt", "4c", 0.121, 0.25, 0.7656], ["Pt", "4c", 0.148, 0.25, 0.4281]], "relaxed_in": "r²SCAN", "starting_structure": "a calculated one from the Alexandria database"}, "values": {"filled_shells": {"Zr 4d": {"electrons_per_atom": 2.9, "centre_eV": -3.68, "lower_mark_eV": -6.3, "upper_mark_eV": -0.8}, "Pt 5d": {"electrons_per_atom": 8.9, "centre_eV": -4.04, "lower_mark_eV": -5.9, "upper_mark_eV": -2.0}}, "states_at_the_fermi_level_per_eV_per_atom": 0.3, "mean_states_per_eV_per_atom_in_ranges_from_the_fermi_level": {"−1.5 to 0 eV": 0.41, "−0.3 to 0 eV": 0.21, "0 to 0.3 eV": 0.66, "0 to 1.5 eV": 0.76}, "shares_at_the_fermi_level_percent": {"Zr 4d": 45, "Pt 5d": 31, "the rest": 23}, "states_at_the_fermi_level_per_eV_per_atom_of_its_element": {"Zr 4d": 0.4, "Pt 5d": 0.14}}, "ground_state": {"method": "r²SCAN", "program": "our DFT code", "energy_above_hull_meV_per_atom": 60, "magnetic_order": "none"}, "notes_on_the_results": {"notes": ["Within 1.5 eV of the Fermi level the density of states, per eV and atom and averaged over about 0.1 eV, is highest (0.91) at +0.90 eV. Within 1.5 eV of the Fermi level it is lowest (0.19) at −0.15 eV."]}, "run_times": {"this_property": ["Our DFT code, r²SCAN single point with density of states (12 atoms, 216 k-points, 1,536-point k-mesh for the density of states): 32 s on 16 vCPUs (AMD EPYC)."]}}